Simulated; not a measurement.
{"formula": "As", "space_group": "R-3m", "property": "relaxed structure and ground state", "method": {"name": "MS2", "program": "VASP 6.6.1", "in_general": "The crystal is relaxed with density functional theory in VASP, a plane-wave PAW code, using MS2, a meta-GGA functional, with spin. DFT starts from a learned potential's guess (PET-MAD or PET-OMat) where that lies near the starting structure, and from the starting structure too where the guess goes far. A few collinear magnetic orders are tried wherever a moment survives, and the relaxation keeps the starting symmetry unless such an order lowers it. All this is at 0 K, for perfectly ordered crystals, without zero-point energy, spin–orbit coupling, a Hubbard U or long-range dispersion forces. VASP gives the energies, forces and stresses, and our own optimiser moves the atoms and the cell, with the stress corrected for the finite cutoff. In our tests, runs on one structure settled in states up to 0.17 eV per atom apart, and volumes were up to 8% too small."}, "notes": ["Formation energy: 0.000 eV per atom, from grey As (space group R-3m)."], "caution": "Some of these results are doubtful; see the notes after them.", "structure": {"cell": {"a": 3.759, "c": 10.276}, "sites": [["As", "6c", 0, 0, 0.2281]], "relaxed_in": "MS2", "starting_structure": "a measured one from the Crystallography Open Database", "before_relaxation": {"space_group": "R-3m", "cell": {"a": 3.76, "c": 10.547}, "sites": [["As", "6c", 0, 0, 0.2271]]}}, "values": {"volume_Å3_per_atom": 20.96, "density_g_per_cm3": 5.94, "formation_energy_eV_per_atom": 0.0, "band_gap_eV": 0.0, "magnetic_order": "none"}, "measured": ["Measured at 299 K: a = 3.760 Å and c = 10.547 Å (Schiferl and Barrett, Journal of Applied Crystallography, 1969; COD 9009652). The relaxed volume is 2.6% smaller. In the measured cell, the relaxed fractional coordinates put every atom within 0.02 Å of its measured place."], "notes_on_the_results": {"notes": ["Relaxed As: space group R-3m, 2 atoms in the primitive cell, 20.96 Å³ per atom, 5.94 g/cm³", "Neighbours: As has 3 As at 2.51 Å.", "The strongest bonds, judged by their lengths, form layers, and the shortest contact between those is As–As at 3.06 Å.", "DFT ends in this structure from the starting structure. From a learned potential's guess it ends in another form, which isn't clearly lower.", "Magnetism: no moments survive from a start with parallel spins.", "Band gap (MS2): none, as the valence and conduction bands overlap, by at least 0.62 eV. The density of states at the Fermi level, averaged over about 0.1 eV, is 0.08 per eV per atom."]}, "run_times": {"this_calculation": ["VASP, MS2 single point, 2 runs (2 atoms, spin-polarised, light settings): 27 s (100 k-points) and 29 s (108 k-points) on 4 vCPUs (AMD EPYC).", "The learned potential PET-OMat, finite-difference Hessian to precondition DFT's relaxation, 7 runs (2 atoms): 7 to 10 s each on 4 vCPUs, summing to 56 s.", "VASP, MS2 relaxation, 5 runs (2 atoms): from 68 s (100 k-points, 4 steps) to 2.4 min (6×6×6 k-mesh, 6 steps) on 4 vCPUs, summing to 8.6 min.", "VASP, MS2 relaxation, 2 runs (2 atoms): 2.3 min (11×11×11 k-mesh, 4 steps) and 2.5 min (14×14×14 k-mesh, 3 steps) on 16 vCPUs (AMD EPYC).", "VASP, MS2 single point with band energies (2 atoms, 11×11×11 k-mesh, bands at 1,347 k-points): 11 min on 4 vCPUs (AMD EPYC).", "Together these used 2.7 vCPU-hours."]}}